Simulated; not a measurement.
{"formula": "Ru2AlSn", "space_group": "Fm-3m", "property": "optical response and colour of a metal", "method": {"name": "r²SCAN", "program": "dft", "known_error": "In our tests on 21 metals, its reflectance near 633 nm missed the measured one by 4 percentage points in the median, but by 19 to 28 in copper, TiN and AuAl₂, and in an earlier test by 38 in VN."}, "notes": ["The spectrum is that of independent particles, without local fields or spin–orbit coupling. The free electrons' damping isn't calculated, but taken as 0.1 eV. The transitions between bands are smeared by 0.1 eV, and their lifetimes, which would smooth peaks and dips, are left out.", "A reflectance is a flat surface's at normal incidence, and the colour is that of its mirror reflection in daylight. They and ε are means over polarisations. The film is free-standing and has that mean ε, and the sunlight is AM1.5G. The sphere is far smaller than the wavelength, and a value for a range is a mean over photon energy.", "The lowest plasmon is taken as the first energy at which ε₁ rises through zero with an ε₂ under 2, or under 5 if that zero is sharp. The strongest peak of energy loss can lie far higher."], "values": {"unscreened_plasma_energy_of_free_electrons_eV": 5.94, "lowest_plasmon_eV": 1.49, "interband_onset_eV": null, "width_of_clear_window_above_plasmon_eV": 0.0, "reflectance_percent": {"450 nm": 44, "550 nm": 41, "633 nm": 36, "650 nm": 34}, "permittivity_at_633_nm": {"ε1": 9.4, "ε2": 9.4}, "interband_ε2": {"0.5 eV": 16, "0.75 eV": 5.3, "1 eV": 2.5, "1.25 eV": 1.9, "1.5 eV": 3.2, "2 eV": 9.7, "3 eV": 11, "5 eV": 4.9}, "colour_CIELAB": {"L*": 70, "a*": -4, "b*": -4, "C*": 5}, "sunlight_absorbed_by_an_opaque_piece_percent": 47, "daylight_through_a_10_nm_film_percent": 32, "absorption_of_a_small_sphere_in_water_um2_per_um3": {"400 to 700 nm": 13, "700 to 1350 nm": 13}, "mean_interband_ε2_from_800_to_2500_nm": 4.3}, "structure": {"cell": {"a": 6.186}, "sites": [["Ru", "8c", 0.25, 0.25, 0.25], ["Al", "4a", 0, 0, 0], ["Sn", "4b", 0.5, 0.5, 0.5]], "relaxed_in": "r²SCAN", "starting_structure": "a calculated one from the Alexandria database"}, "ground_state": {"method": "r²SCAN", "program": "dft", "energy_above_hull_meV_per_atom": 4, "magnetic_order": "none"}, "notes_on_the_results": {"notes": ["With the transitions between bands, the lowest plasmon lies at 1.49 eV, where the mean ε₁ rises through zero and ε₂, with the free electrons' part, is 4.2. With such a loss a zero counts only if its width is under a fifth of its energy, and this one's width is 0.29 eV, which depends on the assumed damping.", "Up to 8 eV, the mean ε₂ of the transitions between bands has local peaks of 16 at 2.6 eV and 14 at 3.5 eV. It is already over 1 at 0.3 eV, the lowest energy that is looked at, so no onset is given. It is over 1 at the plasmon, so no clear window, in which it would stay under 1, opens there.", "Between 0.5 and 5 eV, a small sphere of it in water absorbs with its most prominent peak at 1.38 eV, where its cross-section for each volume is 39 μm² per μm³ and ε is −3.6 + 3.8i. The sphere's plasmon needs ε₁ near −3.5 and a small ε₂."]}, "run_times": {"this_property": ["r²SCAN single point with independent-particle optics (4 atoms, 1,024 k-points, 54 bands, k·p interpolation between the k-points): 24 s on 4 vCPUs (AMD EPYC)."]}}